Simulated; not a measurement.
{"formula": "Y2ZrSe5", "space_group": "Cmcm", "property": "band gap", "method": {"name": "HSE06, without phonons or spin–orbit coupling, but for the values that name the coupling", "program": "dft", "known_error": "In our tests on 150 semiconductors to which it gave 1 to 4 eV, HSE06 missed the measured gap by 0.3 eV on average, and was up to about 1 eV too narrow in ionic ones."}, "notes": ["HSE06's band edges were sought on its k-mesh, at points where the ground state's bands lie at or near their edges, and where its own levels pointed to a narrower gap. So a place that symmetry doesn't fix is usually taken from those bands, and is only rough.", "Coordinates of k are in the reciprocal axes of the conventional cell."], "caution": "The crystal's structure or ground state is in some doubt; see the notes after the results.", "values": {"band_gap_eV": 1.84, "gap_type": "indirect", "valence_top_at": "Γ", "conduction_bottom_at": "near k = (0.15, 1, 0.08)", "least_direct_gap_eV": 2.0, "least_direct_gap_at": "Γ", "band_gap_with_spin_orbit_eV": 1.81}, "structure": {"cell": {"a": 5.485, "b": 13.368, "c": 13.211}, "sites": [["Y", "8f", 0, 0.1491, 0.0601], ["Zr", "4c", 0, 0.8039, 0.25], ["Se", "4c", 0, 0.2636, 0.25], ["Se", "8f", 0, 0.0488, 0.6238], ["Se", "8f", 0, 0.3183, 0.5809]], "relaxed_in": "r²SCAN+rVV10", "starting_structure": "a calculated one from the Alexandria database"}, "ground_state": {"method": "r²SCAN+rVV10", "program": "dft", "energy_above_hull_meV_per_atom": 119, "band_gap_eV": 1.39, "magnetic_order": "none"}, "notes_on_the_results": {"notes": ["The gap with spin–orbit coupling is HSE06's, less the 0.03 eV that the coupling takes from the gap in r²SCAN on this structure.", "The remaining notes are on the crystal's structure and ground state.", "Another structure of this formula, one built by analogy with a form of Sm₂ZrSe₅, in space group Pnma, lies 109 meV per atom below the crystal."]}, "run_times": {"this_property": ["HSE06 single point with band energies (16 atoms, 30 k-points, bands at 8 k-points): 46 s on 32 vCPUs (Intel Xeon).", "r²SCAN single point, 2 runs (16 atoms): 16 s (24 k-points) and 27 s (80 k-points) on 4 vCPUs (Intel Xeon).", "r²SCAN single point with band energies (16 atoms, 24 k-points, bands at 45 k-points): 16 s on 16 vCPUs (Intel Xeon).", "r²SCAN single point with band energies, 3 runs (16 atoms, 24 k-points): from 23 s to 35 s (both of those: bands at 7 k-points) on 4 vCPUs (Intel Xeon), summing to 89 s.", "r²SCAN+SOC single point with band energies (16 atoms, 24 k-points, with a search for the band edges over many further k-points): 28 s on 16 vCPUs (Intel Xeon).", "Together these used 45 vCPU-minutes.", "Of these, the runs added for a study of the band edges with spin–orbit coupling (methods run: r²SCAN, r²SCAN+SOC) used 21 vCPU-minutes.", "A calculation may also rest on runs that weren't added for it."]}}